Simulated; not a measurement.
{"formula": "Y12Co6Zn", "space_group": "Im-3", "property": "magnetic ordering temperature, exchange couplings and magnons", "method": {"name": "r²SCAN linear response, with a classical Monte Carlo", "program": "The DFT code and UppASD 6.0.2"}, "notes": ["The spins are turned slightly, with all the electrons free to relax, and the energy is mapped on E = −Σ J e·e over pairs of unit vectors, so a positive J favours parallel spins.", "The Curie–Weiss temperature is much rougher than an ordering temperature, and can have the wrong sign where couplings compete.", "A coupling's neighbours are the number of such pairs that an atom of its first site has, on average.", "The remaining notes are on the crystal's structure and ground state.", "r²SCAN puts the magnetic metals Cr, Fe and Co too low in energy beside many of their compounds, so one that has been made can seem unstable, most of all where that element is among its competing phases.", "r²SCAN can give a metal moments that are too large, or that the real one lacks, and can choose the wrong order."], "caution": "Some of these results are doubtful; see the notes after them.", "structure": {"cell": {"a": 9.694}, "sites": [["Y", "24g", 0, 0.1906, 0.3006], ["Co", "12e", 0.1119, 0, 0.5], ["Zn", "2a", 0, 0, 0]], "relaxed_in": "r²SCAN", "starting_structure": "a calculated one from the Alexandria database"}, "values": {"curie_temperature_K": 176, "mean_field_temperature_K": 354, "curie_weiss_temperature_K": 354, "model_keeps_the_order": true, "magnon_bandwidth_meV": 348, "mean_spins_by_hirshfeld_partitioning_μB": {"Co": 0.86}, "chief_couplings": [{"pair": "Co–Co", "distance_Å": 2.17, "neighbours": 1, "J_meV": 54.8}, {"pair": "Co–Co", "distance_Å": 3.92, "neighbours": 4, "J_meV": 3.0}, {"pair": "Co–Co", "distance_Å": 6.03, "neighbours": 4, "J_meV": 4.1}, {"pair": "Co–Co", "distance_Å": 6.23, "neighbours": 8, "J_meV": 1.4}, {"pair": "Co–Co", "distance_Å": 7.36, "neighbours": 4, "J_meV": -1.1}, {"pair": "Co–Co", "distance_Å": 7.74, "neighbours": 8, "J_meV": -0.33}]}, "ground_state": {"method": "r²SCAN", "program": "dft", "energy_above_hull_meV_per_atom": 40, "magnetic_order": "ferrimagnetic"}, "notes_on_the_results": {"notes": ["In this calculation it is a metal. The moment on Y (0.35 μB) counts as induced, and not as a spin. Induced moments are by Hirshfeld's partitioning. The spins of Co are given the atoms' own moments, by Hirshfeld's partitioning, since the DFT code's figure for the moment that turns with each is much smaller, or of the other sign. The magnons depend on that choice, and are rough.", "All of one atom's couplings add up to: Co +91.5 meV. The model fades them out between 12 and 24 Å, and each sum is of the faded ones, though the chief couplings are given whole.", "In the model this order is stable against every small turn, so no spiral, canting or other order lies lower.", "Moments this small change their size as they turn, which the model leaves out, so the temperatures may be wrong by a factor of two or more.", "The magnons are from linear spin-wave theory without anisotropy, and the stiffness D of ħω = Dq² is 2250 meV Å². That is an exchange stiffness A of 1.9 pJ/m. The stiffness is for the crystal's own net moment, which is 0.18 times the sum of the model's spins. With the two so far apart, neither stiffness is given as a value. The higher magnons would be broadened by the electrons' spin flips. The model holds these small moments at a fixed size, so its magnons may be far off.", "The response is on a k-mesh of 216 points, with a smearing of 0.1 eV.", "A metal's distant couplings converge slowly. In our test on 142 metals of up to 16 atoms, by the force theorem, a k-mesh 1.5 times as fine, with the couplings faded out by 36 Å, changed the mean-field temperature by a median 1%. It changed those stiffnesses and magnon speeds that we would give as values by a median 3%, and one in ten by over 14%, and it reversed the order's stability against small turns in 9 of the metals."]}, "run_times": {"this_property": ["r²SCAN single point (19 atoms, 32 k-points, spin-polarised, light settings): 23 s on 4 vCPUs (AMD EPYC).", "r²SCAN single point with exchange couplings (19 atoms, 6×6×6 k-mesh, spin-polarised): 10 min on 16 vCPUs (Intel Xeon).", "UppASD, classical Heisenberg Monte Carlo temperature scan with the model's ground state and spin waves (6 spins and 2,319 couplings per cell, supercells of some thousands of spins): 5.8 min on 2 vCPUs (AMD EPYC).", "Together these used 2.9 vCPU-hours."]}}